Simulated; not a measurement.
{"formula": "DyRuAsO", "space_group": "P4/nmm", "property": "phonon-limited electrical resistivity", "method": {"name": "Harmonic phonons and their coupling to the electrons by linear response in r²SCAN, without spin–orbit coupling, and then the Boltzmann equation, whose result our own script scales to the converged plasma energy", "program": "our DFT code", "known_error": "In our tests it gave 0.35 to 1.6 times the measured resistivities of 37 compounds, and typically 0.85 times, but no crystal in those tests has 4f moments."}, "notes": ["The mesh of phonons stands for a supercell 11 Å wide. The electrons' smearing of 0.4 eV, with which the phonons were calculated, can hide a weak charge-density wave. For the sums over the Fermi surface, the phonons and their coupling were interpolated onto a much denser mesh.", "The resistivity that is given without an axis is the inverse of the conductivity's mean over directions, the mean free path is a mean too, and the plasma energy a root mean square.", "The 4f moments of Dy, which would scatter the carriers too, are left out.", "In our tests on 20 superconductors, λ in r²SCAN was typically 1.5 times the value inferred from experiment.", "The remaining notes are on the crystal's structure and ground state.", "Dy is calculated as trivalent, with its 4f electrons held in the core, so their moment and levels are left out. Its PAW file is pslibrary's, regenerated with an added f projector that was set by agreement with VASP."], "caution": "Some of these results are doubtful; see the notes after them.", "values": {"resistivity_300K_microohm_cm": 28, "resistivity_by_axis_300K_microohm_cm": {"a": 19, "c": 1600}, "resistivity_rise_300K_percent_per_K": 0.36, "resistivity_77K_microohm_cm": 4.6, "resistivity_of_8nm_wire_along_best_of_three_axes_300K_microohm_cm": 35, "current_weighted_mean_free_path_300K_nm": 11, "drude_lifetime_300K_fs": 22, "electronic_thermal_conductivity_by_wiedemann_franz_300K_W_per_m_K": 26, "plasma_energy_eV": 2.8, "plasma_energy_by_axis_eV": {"a": 3.5, "c": 0.41}, "root_mean_square_fermi_speed_1e6_m_per_s": 0.46, "states_of_both_spins_at_fermi_level_per_eV_per_atom": 0.23, "electron_phonon_coupling_lambda": 0.21, "transport_electron_phonon_coupling": 0.2, "phonon_energy_below_which_half_of_the_transport_coupling_lies_meV": 18, "phonon_energy_below_which_half_of_the_resistivity_at_77K_lies_meV": 8.8}, "structure": {"origin_choice": 2, "cell": {"a": 4.015, "c": 8.054}, "sites": [["Dy", "2c", 0.25, 0.25, 0.3708], ["Ru", "2a", 0.75, 0.25, 0], ["As", "2c", 0.25, 0.25, 0.8343], ["O", "2b", 0.75, 0.25, 0.5]], "relaxed_in": "r²SCAN", "starting_structure": "a measured one from the Crystallography Open Database"}, "ground_state": {"method": "r²SCAN", "program": "our DFT code", "energy_above_hull_meV_per_atom": 0, "magnetic_order_without_4f_moments": "none"}, "notes_on_the_results": {"notes": ["In μΩ cm, the resistivity is 1207 times the transport coupling, λ_tr, over the square of the plasma energy in eV, times 0.95 for how fully 300 K excites the phonons, and times 0.96 for the rest: the current favours the states that scatter least, and the bands change within kT of the Fermi level. The rise with temperature and the value at 77 K are by Ziman's formula, which at 77 K lay 10 to 80% above the full Boltzmann equation in our tests.", "The wire is a square one along a, the best of three directions at right angles, whose walls scatter every electron diffusely. Wires in other directions may differ: in our two tests on cubic metals, they gave up to 7% more in NiAl, and about twice as much in ReO₃.", "The mean free path isn't scaled to the converged plasma energy, and its convergence with the mesh for the Fermi surface wasn't checked. With an eighth of the points on the mesh for the Fermi surface, the resistivity comes out 2% lower, and changes by up to 3% along single directions, and the wire's differs by 2%. The full mesh's density of states is within 3% of the converged one. The phonons' own mesh wasn't refined. At q = (0, 0, 0.5), q = (0.5, 0, 0.5) and q = (0.5, 0.5, 0.5) in the reciprocal axes of the cell that is given, where a distortion would double the primitive cell, the phonons are merely interpolated, so an instability there could be missed.", "The remaining notes are on the crystal's structure and ground state.", "The crystal's relaxation began in space group Pmmn with 8 atoms in the primitive cell, and ended within 0.03 Å of the higher symmetry of space group P4/nmm."]}, "run_times": {"this_property": ["Our DFT code, r²SCAN single point, 2 runs (8 atoms): 4 s (64 k-points) and 6 s (648 k-points) on 4 vCPUs (AMD EPYC).", "Our DFT code, r²SCAN relaxation (8 atoms, 294 k-points, 6 steps): 8 s on 4 vCPUs (AMD EPYC).", "Our DFT code, r²SCAN DFPT electron–phonon coupling with its ground state, Boltzmann resistivity and Eliashberg equations (8 atoms, 216 k-points, 8-point q-mesh, 4,096-point fine k- and q-mesh): 55 min on 16 vCPUs (Intel Xeon).", "Together these used 15 vCPU-hours."]}}